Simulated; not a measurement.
{"formula": "MgAl2TeSe3", "space_group": "P1", "property": "surface energy and band edges", "of": {"face": "(1 0 0)", "terminations": ["Se, with Mg at 0.78 Å beneath it as cut", "Te, with Al at 0.61 Å beneath it as cut"]}, "method": {"name": "r²SCAN+rVV10 on a slab", "program": "dft"}, "notes": ["The cut breaks 2.7 Al–Se (2.41 Å) and 2.7 Mg–Te (2.78 Å) bonds per nm², for the two new faces together.", "The slab's two sides differ, so its energy and stress are their means, and any pair of numbers is in the order of the terminations.", "The slab is bare and stoichiometric. A learned potential (PET-OMat) chose its cut.", "The values leave out spin–orbit coupling.", "The remaining notes are on the crystal's structure and ground state.", "The gap in r²SCAN+rVV10 is typically 20 to 30% too narrow, by our tests."], "caution": "Some of these results are doubtful; see the notes after them.", "values": {"mean_surface_energy_J_per_m2": null, "ionisation_energy_eV": null, "electron_affinity_eV": null}, "structure": {"cell": {"a": 5.813, "b": 5.918, "c": 6.777, "alpha": 114.17, "beta": 114.57, "gamma": 91.13}, "sites": [["Mg", "1a", 0, 0, 0], ["Al", "1a", 0.2155, 0.739, 0.4786], ["Al", "1a", 0.4734, 0.5148, 0.9916], ["Te", "1a", 0.5923, 0.1392, 0.7078], ["Se", "1a", 0.1052, 0.6082, 0.7261], ["Se", "1a", 0.372, 0.4054, 0.2553], ["Se", "1a", 0.8476, 0.8663, 0.2523]], "relaxed_in": "r²SCAN+rVV10", "starting_structure": "a calculated one from the Open Quantum Materials Database", "slab": {"atoms": 28, "thickness_A": 20.6, "surface_cell": {"a": 5.92, "b": 6.78, "gamma": 114.2}}}, "ground_state": {"method": "r²SCAN+rVV10", "program": "dft", "energy_above_hull_meV_per_atom": 11, "magnetic_order": "none"}, "notes_on_the_results": {"notes": ["As cut, the slab has an electric field inside, from a polar cut or from charge that passes between its sides, and it wasn't relaxed. Another termination of this face needn't have one. Such a field tilts a slab's levels, and makes its energy depend on its thickness. So its figures are unreliable, and none is given as a value."], "on_the_method": {"known_error": "None applies, since it gives no value."}}, "run_times": {"this_property": ["The learned potential PET-OMat, first guess at the structure, which DFT may not use (7 atoms): 10 s on 4 vCPUs (AMD EPYC).", "The learned potential PET-OMat, screening and relaxations of candidate slabs, 6 runs (at most 128 atoms): from 37 s (1 face) to 3.0 min (12 faces) on 16 vCPUs, summing to 8.4 min.", "r²SCAN+rVV10 single point, 28 runs: from 8 s (14 atoms, 40 k-points) to 3.8 min (56 atoms, 50 k-points, cell with vacuum) on 16 vCPUs (AMD EPYC), summing to 26 min.", "r²SCAN+rVV10 single point, 5 runs (7 atoms): from 8 s (54 k-points) to 14 s (60 k-points) on 4 vCPUs (AMD EPYC), summing to 52 s.", "r²SCAN+rVV10 relaxation in a fixed cell, 2 runs (6 k-points, cell with vacuum): 46 s (42 atoms, 7 steps) and 2.3 min (56 atoms, 11 steps) on 16 vCPUs (AMD EPYC).", "r²SCAN+rVV10 single point with band energies (56 atoms, 8 k-points, bands at 22 k-points, cell with vacuum): 1.9 min on 16 vCPUs (AMD EPYC).", "r²SCAN+rVV10 single point with band energies, 2 runs (7 atoms, bands at 1 k-point): 12 s (45 k-points) and 15 s (4×4×4 k-mesh) on 4 vCPUs (AMD EPYC).", "HSE06 single point with band energies (7 atoms, 4×4×4 k-mesh, bands at 1 k-point): 26 s on 16 vCPUs (AMD EPYC).", "HSE06 single point (42 atoms, 6 k-points, cell with vacuum): 2.5 min on 16 vCPUs (AMD EPYC).", "Together these used 11 vCPU-hours.", "These runs were for 9 cuts of its faces together."]}}